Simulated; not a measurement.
{"formula": "LuBiO3", "space_group": "R3c", "property": "Bader charges", "method": {"name": "r²SCAN, with Bader's analysis of the density", "program": "our DFT code", "known_error": "In our tests on over 100 crystals, our DFT code's and VASP's mean charges of an element differed by 0.01 e in the median, and by about 0.3 e at most, in perchlorates, where our DFT code's match a calculation with all the electrons."}, "notes": ["A Bader charge is not an oxidation state: in a salt it's usually smaller, and in an alloy it also counts how the atoms share the space.", "Our own script averages the atoms' charges, and gives any maximum of the density on a bond between two like atoms of a non-metal or metalloid to those atoms.", "The values leave out spin–orbit coupling.", "The remaining notes are on the crystal's structure and ground state.", "With spin–orbit coupling a gap in r²SCAN is usually too narrow, so it needn't be nearer the real one than the gap without."], "caution": "The crystal's structure or ground state is in some doubt; see the notes after the results.", "structure": {"cell": {"a": 5.955, "c": 14.895}, "sites": [["Lu", "6a", 0, 0, 0], ["Bi", "6a", 0, 0, 0.2121], ["O", "18b", 0.0369, 0.4258, 0.2755]], "relaxed_in": "r²SCAN", "starting_structure": "a calculated one from the Materials Project"}, "values": {"mean_charges_e": {"Lu": 2.19, "Bi": 1.87, "O": -1.35}, "mean_basin_volumes_Å3": {"Lu": 12.2, "Bi": 19.9, "O": 14.7}}, "ground_state": {"method": "r²SCAN", "program": "our DFT code", "energy_above_hull_meV_per_atom": 42, "magnetic_order": "none"}, "notes_on_the_results": {"notes": ["The remaining notes are on the crystal's structure and ground state.", "Another structure of this formula, one built by analogy in space group C2/c, lies 11 meV per atom below the crystal.", "Without spin–orbit coupling, a wide gap in r²SCAN of an oxide of Bi is typically within about 10% of the measured edge of absorption."]}, "run_times": {"this_property": ["Our DFT code, r²SCAN single point with Bader charges (10 atoms, 320 k-points): 18 s on 4 vCPUs (AMD EPYC)."]}}